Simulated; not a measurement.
{"formula": "Fe4CoRh3", "space_group": "P4/mmm", "property": "electric field gradients and quadrupole couplings", "method": {"name": "r²SCAN", "program": "dft", "known_error": "In our tests on 74 crystals, none a known magnet or with a U, 83 quadrupole couplings lay typically 10% from the measured ones, but small ones can be far off, and in four salts with nearly degenerate d orbitals Fe's Mössbauer splittings were mostly 1.6 to 3 times too large."}, "notes": ["The gradients are for atoms at rest. Vzz is the tensor's principal value of largest size. A coupling is the size of eQVzz/h, for the isotope's tabulated quadrupole moment Q (Stone, IAEA, INDC(NDS)-0833, 2021). A site's number counts its element's sites in the structure's order.", "The gradients are those of the magnetic state, whose order, uneven filling of the orbitals or slight distortion can give a site a gradient or an asymmetry that the structure's symmetry forbids. Where it makes a site's atoms differ, the largest is given. An NQR line leaves out the hyperfine field of that order, which would split it.", "The remaining notes are on the crystal's structure and ground state.", "r²SCAN puts the magnetic metals Cr, Fe and Co too low in energy beside many of their compounds, so one that has been made can seem unstable, most of all where that element is among its competing phases.", "r²SCAN can give a metal moments that are too large, or that the real one lacks, and can choose the wrong order."], "caution": "The crystal's structure or ground state is in some doubt; see the notes after the results.", "structure": {"cell": {"a": 2.952, "c": 11.85}, "sites": [["Fe", "2g", 0, 0, 0.1141], ["Fe", "2g", 0, 0, 0.3712], ["Co", "1c", 0.5, 0.5, 0], ["Rh", "1d", 0.5, 0.5, 0.5], ["Rh", "2h", 0.5, 0.5, 0.2437]], "relaxed_in": "r²SCAN", "starting_structure": "a calculated one from the Alexandria database"}, "values": {"sites": {"Fe1": {"Vzz_1e21_V_per_m2": -0.71, "asymmetry": 0.0}, "Fe2": {"Vzz_1e21_V_per_m2": -0.18, "asymmetry": 0.0}, "Co": {"Vzz_1e21_V_per_m2": -1.3, "asymmetry": 0.0, "Vzz_axis": "along c", "isotope": "59Co", "quadrupole_coupling_size_MHz": 13.2, "highest_NQR_line_MHz": 2.84}, "Rh1": {"Vzz_1e21_V_per_m2": 1.67, "asymmetry": 0.0}, "Rh2": {"Vzz_1e21_V_per_m2": 1.1, "asymmetry": 0.0}}}, "ground_state": {"method": "r²SCAN", "program": "dft", "energy_above_hull_meV_per_atom": 10, "magnetic_order": "ferromagnetic"}, "notes_on_the_results": {"notes": ["By Löwdin's projections, Co's d orbitals hold 7.77 electrons, and dxy + dx²−y² − (dxz + dyz)/2 − dz² is −0.04, with z along the axis of Vzz. These counts move charge from anions to cations, so they compare only between sites with like neighbours, and to about 0.03 electron. A positive imbalance makes Vzz more positive, but uneven p orbitals, which aren't counted, often outweigh it.", "At Fe1, Fe2, Rh1 and Rh2, a coarser mesh of k-points may change the gradient by up to a quarter, or by 0.04 × 10²¹ V/m² where it is small.", "The remaining notes are on the crystal's structure and ground state.", "The ground state leaves out spin–orbit coupling, which is strong on Rh, and can change or remove the moments, and with them the order and any gap."]}, "run_times": {"this_property": ["r²SCAN single point with electric field gradients, 2 runs (8 atoms, spin-polarised): 28 s (1,800 k-points) and 64 s (3,920 k-points) on 16 vCPUs (AMD EPYC).", "r²SCAN single point (8 atoms, 864 k-points, spin-polarised): 2.5 min on 4 vCPUs (Intel Xeon).", "Together these used 34 vCPU-minutes."]}}